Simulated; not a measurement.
{"formula": "CaIn2SnBi2", "space_group": "Pmc2_1", "property": "plasma frequency and Fermi velocity", "method": {"name": "r²SCAN+rVV10", "program": "The DFT code and BoltzTraP2 26.3.1", "known_error": "In our tests on 28 metals, its plasma frequencies missed the measured ones by 13% in the median and were mostly too high, most of all in the magnets Fe and FeSn, at 1.7 and 2.6 times the measured."}, "notes": ["BoltzTraP2 interpolated the bands from 693 irreducible k-points. The sums over the Fermi surface are at 300 K, without spin–orbit coupling. The plasma frequency is Drude's, unscreened. All electrons are taken to have one mean free path λ, which isn't calculated. Correlations that make electrons heavier are left out."], "structure": {"cell": {"a": 4.584, "b": 11.012, "c": 7.149}, "sites": [["Ca", "2a", 0, 0.0441, 0], ["In", "2a", 0, 0.3584, 0.2155], ["In", "2b", 0.5, 0.4561, 0.4815], ["Sn", "2b", 0.5, 0.1505, 0.7097], ["Bi", "2a", 0, 0.3357, 0.7807], ["Bi", "2b", 0.5, 0.1541, 0.2908]], "relaxed_in": "r²SCAN+rVV10", "starting_structure": "a calculated one from the Alexandria database"}, "values": {"plasma_frequency_eV": 3.32, "rms_fermi_velocity_1e5_m_per_s": 5.6, "resistivity_times_mean_free_path_1e-16_ohm_m2": 27.3, "lowest_plasma_frequency_eV": 2.5, "highest_plasma_frequency_eV": 4.2, "resistivity_times_mean_free_path_along_best_axis_1e-16_ohm_m2": 18.9, "resistivity_times_mean_free_path_along_worst_axis_1e-16_ohm_m2": 42.2}, "ground_state": {"method": "r²SCAN+rVV10", "program": "dft", "energy_above_hull_meV_per_atom": 109, "magnetic_order": "none"}, "notes_on_the_results": {"notes": ["The plasma frequency is 4.20 eV along b, 3.03 along a and 2.50 along c, with a root mean square of 3.32. On their own k-mesh, these sums have 0.41 states per eV and atom at the Fermi level.", "The resistivity times λ is 18.9 × 10⁻¹⁶ Ω m² along b, 30.1 along a and 42.2 along c, with a harmonic mean of 27.3."]}, "run_times": {"this_property": ["r²SCAN+rVV10 single point with band energies, 7 runs (12 atoms, 126 k-points): from 15 s (bands at 48 k-points) to 59 s (bands at 693 k-points) on 16 vCPUs (AMD EPYC), summing to 4.7 min.", "BoltzTraP2, band interpolation and Boltzmann transport, 4 runs (12 atoms, 7 bands): from 4 s (48 irreducible k-points) to 6 s (693 irreducible k-points) on 4 vCPUs (AMD EPYC), summing to 19 s.", "Together these used 77 vCPU-minutes."]}}